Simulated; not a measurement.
{"formula": "Ni4Nb2O9", "space_group": "Pbcn", "property": "lattice thermal conductivity", "of": {"temperature_K": 600}, "method": {"name": "the phonons' Boltzmann equation with three-phonon, four-phonon and isotope scattering but none by spins, and wave-like tunnelling between branches, on forces from r²SCAN+U", "program": "The DFT code, phono3py 4.13 and FourPhonon 1.3, with our own scripts for the force constants", "known_error": "In our test of r²SCAN near 300 K on 7 crystals with such strongly damped phonons, it was typically a factor of 1.4 from the measured value, and mostly too low. None of those was a metal or a magnet, or held hydrogen."}, "notes": ["The conductivity is a mean over directions, for the perfect lattice as it is at 0 K, whether or not that survives to this temperature.", "The force constants were fitted to the forces in 36 randomly displaced supercells, with Born charges found by perturbation theory with PBEsol+U, on the crystal as relaxed in that, with a U of 6.2 eV on Ni.", "The forces are those of the ferrimagnetic state that was calculated, at 0 K. Heat that the spins carry is left out, and so is their scattering of phonons. That scattering would lower the lattice's part, above all where the spins are disordered. In our test at 300 K, MnF₂, MnO and MnTe, and NiO and Fe₂O₃ with a U, came out at 0.7 to 1.4 times their measured conductivities, but Cr₂O₃ at 3.4 times.", "The strongest bonds set the cubic forces' share, which says little of a loosely held atom.", "The carriers' medians are weighted by the heat that each mode carries, and that of the free path needn't be the product of the other two. These medians follow whichever modes still carry the heat, so more scattering can raise them.", "Branches are counted from the lowest at each wavevector.", "The phonons' mesh has 63 wavevectors, and a listed mode's share of the heat is that of all its equivalent wavevectors together. The modes nearest Γ also stand for the longer waves that the mesh misses, so their shares, and those of the lowest frequencies, depend on the mesh.", "Tunnelling between branches is in the conductivity, and is left out of the shares of the heat and of the medians.", "An element's sites are numbered in the order in which the structure lists them.", "The heat capacity and the diffusivity too are the vibrations' alone.", "Wavevectors q are in the reciprocal axes of the conventional cell.", "The remaining notes are on the crystal's structure and ground state.", "In our tests on oxides of divalent Mn or Ni, the gap in r²SCAN with a U was mostly too narrow, by up to 1.8 eV.", "r²SCAN+U can choose the wrong magnetic order, or give one to a crystal that really has none."], "caution": "Some of these results are doubtful; see the notes after them.", "structure": {"cell": {"a": 8.734, "b": 5.078, "c": 14.343}, "sites": [["Ni", "8d", 0.1638, -0.004, 0.187], ["Ni", "8d", 0.1649, 0.0067, 0.502], ["Nb", "8d", 0.0303, 0.5041, 0.8551], ["O", "4c", 0, 0.785, 0.25], ["O", "8d", 0.0048, 0.1652, 0.0856], ["O", "8d", 0.1491, 0.348, 0.2512], ["O", "8d", 0.1654, 0.3338, 0.5967], ["O", "8d", 0.1698, 0.3288, 0.9274]], "relaxed_in": "r²SCAN+U (U = 2.4 eV on Ni)", "starting_structure": "a measured one from the Crystallography Open Database"}, "values": {"conductivity_W_per_m_K": 3.0, "conductivity_by_axis_W_per_m_K": {"a": 2.9, "b": 3.6, "c": 2.7}, "isotopically_pure_conductivity_W_per_m_K": 3.1, "conductivity_in_100_nm_grains_W_per_m_K": 2.6, "conductivity_by_axis_within_one_100_nm_grain_W_per_m_K": {"a": 2.5, "b": 3.0, "c": 2.3}, "frequency_below_which_heat_is_carried_in_100_nm_grains_cm-1": {"50%": 73, "90%": 183}, "percent_of_heat_by_the_lowest_three_branches_in_100_nm_grains": 56, "lattice_thermal_diffusivity_mm2_per_s": 0.84, "isochoric_heat_capacity_MJ_per_m3_K": 3.63, "heat_carriers": {"median_free_path_nm": 16, "median_speed_km_per_s": 3.3, "median_lifetime_ps": 4.7, "percent_of_heat_capacity_that_carries_half_the_heat": 0.53}, "frequency_below_which_heat_is_carried_cm-1": {"50%": 66, "90%": 158}, "percent_of_heat_by_frequency_cm-1": {"0 to 50": 22, "50 to 75": 36, "75 to 100": 18, "100 to 125": 11, "125 to 150": 2, "150 to 175": 2, "175 to 200": 2, "200 to 225": 2, "225 to 250": 1, "over 250": 4}, "percent_of_heat_by_branch": {"1": 23, "2": 25, "3": 13, "4": 8, "5": 5, "6": 2, "7 to 180": 24}, "modes_that_carry_the_most_heat": [{"branch": 3, "at": "q = (0, 1/7, 0)", "equivalent_wavevectors": 2, "frequency_cm-1": 66, "speed_km_per_s": 6.8, "lifetime_ps": 8.5, "percent_of_heat": 6.3}, {"branch": 2, "at": "q = (0, 1/7, 1/3)", "equivalent_wavevectors": 4, "frequency_cm-1": 44, "speed_km_per_s": 3.5, "lifetime_ps": 17, "percent_of_heat": 5.6}, {"branch": 2, "at": "q = (0, 1/7, 0)", "equivalent_wavevectors": 2, "frequency_cm-1": 34, "speed_km_per_s": 3.5, "lifetime_ps": 20, "percent_of_heat": 4.0}, {"branch": 1, "at": "q = (1/3, 0, 1/3)", "equivalent_wavevectors": 4, "frequency_cm-1": 52, "speed_km_per_s": 3.3, "lifetime_ps": 9.8, "percent_of_heat": 3.9}, {"branch": 4, "at": "q = (0, 0, 1/3)", "equivalent_wavevectors": 2, "frequency_cm-1": 54, "speed_km_per_s": 5.8, "lifetime_ps": 8.2, "percent_of_heat": 3.7}, {"branch": 5, "at": "q = (0, 1/7, 1/3)", "equivalent_wavevectors": 4, "frequency_cm-1": 82, "speed_km_per_s": 6.3, "lifetime_ps": 3.2, "percent_of_heat": 3.5}, {"branch": 1, "at": "q = (1/3, 1/7, 1/3)", "equivalent_wavevectors": 8, "frequency_cm-1": 60, "speed_km_per_s": 3.2, "lifetime_ps": 5.5, "percent_of_heat": 3.4}, {"branch": 1, "at": "q = (1/3, 0, 0)", "equivalent_wavevectors": 2, "frequency_cm-1": 46, "speed_km_per_s": 3.6, "lifetime_ps": 10, "percent_of_heat": 3.1}], "heat_capacity_weighted_anharmonic_linewidth_percent_of_frequency": 4.9, "cubic_forces_at_classical_thermal_displacements_percent_of_harmonic": 22, "four_phonon_percent_of_heat_carrying_phonons_scattering": 8, "tunnelling_percent_of_conductivity": 29}, "ground_state": {"method": "r²SCAN+U", "program": "dft", "energy_above_hull_meV_per_atom": 12, "magnetic_order": "ferrimagnetic"}, "notes_on_the_results": {"notes": ["The conductivity would be 7% higher without four-phonon scattering, and unchanged in the relaxation-time approximation.", "Our own correction for the longest sound waves, which phono3py's mesh samples poorly, gives 14% of the conductivity.", "The grains' walls are taken to scatter every phonon. The conductivity in grains includes 0.88 W/(m K) of tunnelling, which was calculated again with the walls' scattering added to the modes' widths. The values by axis within one grain include tunnelling.", "Tunnelling isn't calculated again for the mean values without four-phonon scattering and with one isotope of each element, but is held at 0.88 W/(m K).", "By the fitted force constants, the lowest optical mode at Γ is 73 cm⁻¹, moving the atoms mostly along b, with 42% of its kinetic energy on Ni (38% on Ni2), 39% on Nb and 19% on O; and the lowest mode of the waves that double the cell, at q = (0, 0, 1/2), is 40 cm⁻¹, moving the atoms mostly along b, with 42% of its kinetic energy on Ni (22% on Ni2 and 20% on Ni1), 34% on Nb and 24% on O. Under 40 cm⁻¹ the fit can be off by tens of cm⁻¹, and can hide a weak instability. A mode can be low because its atoms are heavy, so these shares needn't show which atom is held most loosely.", "At 600 K its phonons are strongly damped. Heat then also shifts their frequencies, which is left out, and can change the value by a third or more.", "A separate calculation of its harmonic spectrum, by frozen waves, found no imaginary mode at its own wavevectors.", "The remaining notes are on the crystal's structure and ground state.", "Its opposed Ni moments are equal, as in an antiferromagnet, and it counts as ferrimagnetic only because no symmetry relates their sites."]}, "run_times": {"this_property": ["Drawing of randomly displaced supercells: 6 s on 4 vCPUs (AMD EPYC).", "r²SCAN+U single point, 5 runs (spin-polarised): from 4 s (240 atoms, 1 k-point) to 8 s (180 atoms, 2×2×2 k-mesh) on one H100 GPU, summing to 28 s.", "r²SCAN+U single point, 29 runs (spin-polarised): from 74 s (300 atoms, 1 k-point) to 7.2 min (300 atoms, 2 k-points) on 16 vCPUs, summing to 69 min.", "r²SCAN+U single point, 6 runs (180 atoms, 2 k-points, spin-polarised): 2.4 to 4.7 min each on 4 vCPUs, summing to 20 min.", "PBEsol+U single point (60 atoms, 16 k-points, spin-polarised): 1.7 min on 4 vCPUs (Intel Xeon).", "PBEsol+U single point (60 atoms, 60 k-points, spin-polarised): 51 s on 16 vCPUs (AMD EPYC).", "PBEsol+U relaxation (60 atoms, 16 k-points, spin-polarised, 5 steps): 28 s on 16 vCPUs (AMD EPYC).", "PBEsol+U single point with band energies, 2 runs (60 atoms, 60 k-points, spin-polarised): 5 s (bands at 30 k-points) and 5 s (bands at 48 k-points) on one H100 GPU.", "PBEsol+U DFPT permittivity and Born charges with their ground state (60 atoms, 30 k-points, spin-polarised): 6.9 min on one H100 GPU.", "phono3py and FourPhonon, phonon Boltzmann transport with three-phonon scattering and randomly sampled four-phonon processes, after a fit of force constants to given forces (60 atoms, 63 three-phonon q-points): 16 min on 16 vCPUs (AMD EPYC).", "Together these used 25 vCPU-hours and 7.6 min of an H100."]}}